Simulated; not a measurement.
{"formula": "KAuH", "space_group": "C2/m", "property": "band gap", "method": {"name": "HSE06, without phonons or spin–orbit coupling, but for the values that name the coupling", "program": "dft", "known_error": "In our tests on 150 semiconductors to which it gave 1 to 4 eV, HSE06 missed the measured gap by 0.3 eV on average, and was up to about 1 eV too narrow in ionic ones."}, "notes": ["The change that spin–orbit coupling makes to the gap is from HSE06 made self-consistent with it.", "In our tests on 16 gaps under 4 eV, HSE06 with the coupling was 0.2 eV narrower than measured on average, and it can be 1 eV narrower in an ionic crystal.", "Coordinates of k are in the reciprocal axes of the conventional cell."], "structure": {"cell": {"a": 13.034, "b": 4.376, "c": 5.055, "beta": 90.39}, "sites": [["K", "4i", 0.1337, 0, 0.2871], ["Au", "4i", 0.4291, 0, 0.1828], ["H", "4i", 0.3344, 0, 0.4077]], "relaxed_in": "r²SCAN", "starting_structure": "a calculated one from the Alexandria database"}, "values": {"band_gap_eV": 1.4, "gap_type": "indirect", "valence_top_at": "zone-boundary point k = (1, 0, 0)", "conduction_bottom_at": "zone-boundary point k = (1, 0, −0.5)", "least_direct_gap_eV": 1.65, "least_direct_gap_at": "zone-boundary point k = (0.5, 0.5, 0)", "band_gap_with_spin_orbit_eV": 1.46, "least_direct_gap_with_spin_orbit_eV": 1.71}, "ground_state": {"method": "r²SCAN", "program": "dft", "energy_above_hull_meV_per_atom": 32, "band_gap_eV": 1.01, "band_gap_with_spin_orbit_eV": 1.06, "magnetic_order": "none"}, "run_times": {"this_property": ["HSE06 single point with band energies, 2 runs (6 atoms): 8 s (30 k-points, bands at 3 k-points) and 9 s (96 k-points, bands at 1 k-point) on 16 vCPUs (Intel Xeon).", "HSE06+SOC single point with band energies (6 atoms, 30 k-points, bands at 3 k-points): 18 s on 16 vCPUs (AMD EPYC).", "Together these used 9.3 vCPU-minutes."]}}